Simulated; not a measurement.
{"formula": "Ti2MoFe", "space_group": "P4/mmm", "property": "magnetocrystalline anisotropy and orbital moments", "method": {"name": "r²SCAN with spin–orbit coupling, in the projected form, by second variation, summed by tetrahedra", "program": "dft", "known_error": "On 20 ferromagnetic metals in our tests, given their measured structures and orders, it had the measured easy direction for 16 and the anisotropy constant within a factor of two for 10, but another order can reverse its sign. r²SCAN has no unique form for spins that can tilt. On 60 random magnets with small cells, in the DFT code but with smearing, older PAW data and coarser k-meshes, the spin–orbit part in its multicollinear form, which we trust less, differed from the projected form's by a median of 21%, and had the other sign for 6. In the projected form, second variation came within 10% of self-consistent runs for 56 of the 58 of those that had both."}, "notes": ["The anisotropy is for 0 K, and includes the dipolar energy. We haven't tested the orbital moments against measurements.", "The remaining notes are on the crystal's structure and ground state.", "r²SCAN puts the magnetic metals Cr, Fe and Co too low in energy beside many of their compounds, so one that has been made can seem unstable, most of all where that element is among its competing phases.", "r²SCAN can give a metal moments that are too large, or that the real one lacks, and can choose the wrong order."], "values": {"anisotropy_constant_MJ_per_m3": -0.7, "anisotropy_energy_meV_per_magnetic_atom": -0.26, "easy_plane_at_right_angles_to": "c", "direction_is_clear_of_the_k_point_error": true, "orbital_moments_μB": {"spins along c": {"Ti": -0.017, "Fe": 0.05}, "spins along a": {"Ti": -0.016, "Fe": 0.055}}}, "structure": {"cell": {"a": 3.091, "c": 6.158}, "sites": [["Ti", "2g", 0, 0, 0.2588], ["Mo", "1c", 0.5, 0.5, 0], ["Fe", "1d", 0.5, 0.5, 0.5]], "relaxed_in": "r²SCAN", "starting_structure": "a calculated one from the Alexandria database"}, "ground_state": {"method": "r²SCAN", "program": "dft", "energy_above_hull_meV_per_atom": 85, "magnetic_order": "antiferromagnetic"}, "notes_on_the_results": {"notes": ["In the calculated order, spins are parallel out to 4.37 Å, and opposed in all of the Fe–Fe pairs at 6.16 Å and in none at 6.18 Å. The real crystal's pattern can be another.", "Spin–orbit coupling is added to the collinear state by second variation. In r²SCAN the spin moments within atomic spheres are Ti ±0.48, Fe ±2.16 μB. The magnetic atoms are taken to be those of Fe.", "The spins lie in the plane at right angles to c. Along c they cost 0.256 meV per magnetic atom more, so K = −0.70 MJ/m³, to within about 0.04 from the k-points and how they are summed.", "In meV per magnetic atom, the energy along a less that along c is made of −0.202 from spin–orbit coupling in second variation with smearing, −0.033 from removing the smearing and −0.021 from the dipolar fields between the atoms (without a sample's shape). Half the change in each element's spin–orbit energy is Ti −0.023, Mo −0.103, Fe −0.076. That splits what two elements cause together equally between them, and would add up to the first part if second order were exact.", "Orbital moments are means over a site's atoms, projected on orthogonalised (Löwdin) atomic orbitals, in second variation, and positive where parallel to the atom's spin.", "The dipolar part is summed over the spin density of the run without spin–orbit coupling. It leaves out each atom's field on itself, taking an atom to be all the points that lie nearest to it. With touching spheres as the atoms, it would be −0.019 meV per magnetic atom, in place of −0.021.", "In its projected form, r²SCAN sees the spin density only along the direction that is being tested, so a tilt of the spins away from that direction has no exchange field.", "The finest k-mesh has 11,664 points. The directions' energies are summed on it by tetrahedra, which have no smearing but converge more slowly with the k-mesh. The density, the spin and orbital moments and the elements' shares have a Gaussian smearing of 0.1 eV. The PAW data and the cutoff, of 561 eV, are the defaults of the DFT code."]}, "run_times": {"this_property": ["r²SCAN single point (8 atoms, 432 k-points, spin-polarised): 16 s on 4 vCPUs (AMD EPYC).", "NumPy and SciPy, dipolar sum over the spin density: 2 s on 4 vCPUs (AMD EPYC).", "r²SCAN single point with force-theorem magnetic anisotropy, continued from the converged state, 2 runs (8 atoms, 432 k-points, spin-polarised): 2.3 min (3,456-point k-mesh for the non-self-consistent bands) and 4.5 min (11,664-point k-mesh for the non-self-consistent bands) on 4 vCPUs (AMD EPYC).", "Together these used 29 vCPU-minutes."]}}